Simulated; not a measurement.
{"material": "amorphous Si₀.₅Zr₀.₅O₁.₄₅N₀.₃₆ on InAs", "family": "amorphous insulators on silicon, germanium and other cubic channels", "design": {"channel": "InAs", "host": "Zr", "guest": "Si", "share": 0.5, "nitrogen": 0.2}, "what": "band alignment of amorphous Si₀.₅Zr₀.₅O₁.₄₅N₀.₃₆ and InAs(001), as the mean of 10 stacks", "method": "A stack is periodic, with two abrupt interfaces on InAs(001), and has no native oxide, interlayer, hydrogen or fixed charge. Both of the channel's faces end in In. The insulator has just enough extra anions to take the electrons of the faces' cut bonds. The insulator was melted and quenched between the faces by the learned potential PET-MAD, with every mass set to 25 u, under restraints that keep the channel whole, its back bonds free of anions, the anions apart and the film unpolarised. Then r²SCAN relaxed it for up to about eight steps at one k-point, with the channel's inner planes held, and lined up the two sides by the potentials at their atoms. The insulator's edges are medians over 6 cells of the glass alone, which PET-MAD quenched and r²SCAN relaxed. They are from PBE0 with 1/ε∞ of exact exchange, in one snapshot of PET-MAD's zero-point and 300 K vibrations. The channel's edges are HSE06's at r²SCAN's lattice, with the valence edge raised as spin–orbit coupling raises r²SCAN's. The code is our DFT code, but for the channel's lattice and spin–orbit shift and the glass's ε∞, which are VASP's. The optical permittivity is from r²SCAN in VASP.", "check_against_measurements": {"summary": "This method failed its check, against internal photoemission from one group on 12 channels and photoemission from seven groups on silicon. Between channels, a change in the insulator's conduction edge over the channel's valence edge was 0.68 eV off (root mean square), where 0.5 was allowed and predicting no change gives 0.70. A change of insulator was 0.69 eV off for electrons, against 0.64, and 0.87 for holes, against 0.92. Without silica, both were about twice as far off as predicting no change. Against internal photoemission, the conduction edges of insulators other than silica lay 0.5 eV too low on silicon, on average, and 0.5 eV too high on germanium. Barriers for holes were 0.7 eV too high on average, and Al₂O₃'s and HfO₂'s on silicon 0.9 to 2.3 eV too high. Nine of the alloy channels weren't compared, SiGe among them. The channel's gap, which the barrier for electrons subtracts, is unchecked, as are the density, the permittivity and the bonds.", "properties": {}}, "caveats": ["The potential feels no long-range field, and it sets where the ions near the interface end up, and so the interface's dipole. Melting eight pairs again in r²SCAN moved their mean barriers by up to 0.7 eV, and the standard errors leave that out.", "A stack has a gap if r²SCAN gives it over 0.3 eV at its one k-point. The others are averaged in, and the mean is unsound if they are the majority.", "By our own rule, a cell is partly crystallised if its cations' strongest Bragg peak is over half a perfect crystal's. Glassy ones have 0.15 to 0.4 of it, and some lie between.", "The hybrid's gaps of these glasses can miss those of real films by about 2 eV either way. Silica's is 9.9 eV against a measured 8.9 (Afanas'ev and Stesmans, 2000)."], "percent_of_stacks_with_a_gap": 80.0, "channel_gap_ev": 0.236, "values": {"electron_barrier_ev": 3.682, "hole_barrier_ev": 1.838, "insulator_gap_ev": 5.755, "density_g_cm3": 3.776, "optical_permittivity": 3.594}, "standard_errors_of_sampling": {"electron_barrier_ev": 0.158, "hole_barrier_ev": 0.092, "insulator_gap_ev": 0.173, "density_g_cm3": 0.037, "optical_permittivity": 0.037}, "standard_deviation_between_stacks_ev": 0.195, "with_the_glass_edges_from": {"r2scan": {"electron_barrier_ev": 2.775, "hole_barrier_ev": 0.795}, "hse06": {"electron_barrier_ev": 3.123, "hole_barrier_ev": 1.381}, "dielectric_dependent_pbe0_at_rest": {"electron_barrier_ev": 3.591, "hole_barrier_ev": 1.941}}, "partly_crystallised_but_counted_with_the_rest": {"stacks": "0 of 10", "cells_of_the_glass": "0 of 6"}, "definitions": "The barrier for holes is the channel's valence edge less the insulator's, and that for electrons is the insulator's conduction edge less the channel's. By our own rule, the glass's valence edge passes over one filled level for every 20 anions, which in oxides usually puts it 0.2 to 0.7 eV under the highest, and with nitrogen can put it further. Its conduction edge passes over up to as many empty levels that are spread over fewer than ten atoms.", "run_times": ["r²SCAN and HSE06 on the channel's crystal in our DFT code (8 atoms): 52 s on 16 vCPUs (AMD EPYC).", "melt, quench and vibrations of the glass with PET-MAD, 6 runs (107 atoms): 1,983 to 2,077 s each on 4 vCPUs (AMD EPYC).", "r²SCAN relaxation of the glass in our DFT code, 6 runs (107 atoms): 164 to 730 s each on 16 vCPUs (AMD EPYC, Intel Xeon).", "levels of the glass in our DFT code, once with HSE06 and twice with dielectric-dependent PBE0, 6 runs (107 atoms): 337 to 569 s each on 16 vCPUs (Intel Xeon).", "melt and quench of the insulator on the channel with PET-MAD, 10 runs (268 atoms): 1,039 to 1,784 s each on 16 vCPUs (AMD EPYC).", "r²SCAN relaxation of the stack in our DFT code, 10 runs (268 atoms): 367 to 1,084 s each on 16 vCPUs (AMD EPYC, Intel Xeon)."]}